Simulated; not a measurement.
{"formula": "AgV4S8", "space_group": "Pm", "property": "relaxed structure and formation energy", "method": {"name": "r²SCAN+rVV10", "program": "dft", "known_error": "On layered crystals in our tests, it missed measured formation enthalpies by 0.08 eV per atom and volumes by 1.9% on average. Its competing phases and elements may have used any of our builds. Put on one zero, their energies agreed within 0.13 meV per atom in nine of ten, but about one magnetic run in fifty ended in another state."}, "notes": ["A learned potential took the relaxation's first steps, and DFT finished it. No distortion of lower symmetry was looked for, except any that an order of spins or orbitals brings, so the crystal may be unstable against one.", "The hull is built from a list of measured and predicted phases of these elements, in the same method. Most of those were relaxed by a learned potential and then loosely by DFT, which in a few left the potential's cell as it was.", "In our tests the cohesive energies of 22 transition metals missed by 0.4 eV per atom on average, and a compound carries its elements' errors in proportion.", "The states at the Fermi level are averaged over about 0.1 eV.", "A label such as V1 counts that element's sites, in the structure's order.", "The formation energy is relative to fcc Ag, bcc V and orthorhombic S₈.", "Without a U, r²SCAN+rVV10 can turn an insulating sulfide or selenide with moments into a metal, as r²SCAN did GaV₄S₈ in our tests, though most such metals had no gap in HSE06 either.", "r²SCAN+rVV10 can give a metal moments that are too large, or that the real one lacks, and can choose the wrong order."], "values": {"formation_energy_eV_per_atom": -0.973, "energy_above_hull_meV_per_atom": 21, "cohesive_energy_eV_per_atom": 4.63, "band_gap_eV": 0.0, "states_at_fermi_level_per_eV_per_atom": 0.16, "unenhanced_sommerfeld_coefficient_mJ_per_K2_per_mol_of_atoms": 0.38, "density_g_per_cm3": 4.09, "volume_Å3_per_atom": 17.76, "magnetic_order": "antiferromagnetic", "kind_of_order_is_decided_in_this_method": true, "net_moment_μB_per_formula_unit": 0.0, "dimensions_of_bonding": 2, "is_polar": true, "nearest_neighbours_Å": {"V–S": 2.33, "Ag–S": 2.38}, "neighbours": {"Ag": "4 S (1 at 2.38, 1 at 2.59 and 2 at 2.67 Å) and 2 Ag at 3.19 Å [AgS₄, with angles of 73, 76, 134 and 138°]", "V1, V2, V3 and V4": "6 S at 2.33 to 2.38 Å and 6 V at 3.14 to 3.27 Å [VS₆ trigonal prism]", "S1 and S4": "3 V at 2.35 to 2.38 Å and 1 Ag at 2.38 to 2.59 Å", "S2, S3, S5, S6 and S8": "3 V at 2.33 to 2.37 Å", "S7": "3 V at 2.38 Å and 2 Ag at 2.67 Å"}, "shortest_distances_of_other_pairs_Å": {"Ag–V": 3.36}, "lowest_mixture_of_other_formulas": [{"formula": "V5S8", "space_group": "C2/m", "share_of_atoms": 0.778, "formation_energy_eV_per_atom": -1.218, "structure_is_from": "the Materials Project"}, {"formula": "AgS2", "space_group": "Pa-3", "share_of_atoms": 0.154, "formation_energy_eV_per_atom": -0.093, "structure_is_by_analogy": true}, {"formula": "Ag3VS4", "space_group": "Pmn2_1", "share_of_atoms": 0.068, "formation_energy_eV_per_atom": -0.471, "structure_is_from": "our own calculations"}], "energy_above_that_mixture_meV_per_atom": 21}, "structure": {"cell": {"a": 5.556, "b": 3.195, "c": 13.135, "beta": 97.98}, "sites": [["Ag", "1a", 0, 0, 0], ["V", "1a", 0.0786, 0, 0.2584], ["V", "1a", 0.228, 0, 0.7065], ["V", "1b", 0.5659, 0.5, 0.2573], ["V", "1b", 0.7135, 0.5, 0.7061], ["S", "1a", 0.372, 0, 0.1425], ["S", "1a", 0.4447, 0, 0.3697], ["S", "1a", 0.8512, 0, 0.597], ["S", "1a", 0.9239, 0, 0.8168], ["S", "1b", 0.3481, 0.5, 0.5938], ["S", "1b", 0.4239, 0.5, 0.8217], ["S", "1b", 0.8667, 0.5, 0.1452], ["S", "1b", 0.9418, 0.5, 0.3677]], "relaxed_in": "r²SCAN+rVV10", "before_relaxation": {"source": "a guess, made by putting other elements into another crystal's structure, and relaxing or resizing it with learned potentials", "space_group": "Pm", "cell": {"a": 5.536, "b": 3.194, "c": 14.069, "beta": 97.86}, "sites": [["Ag", "1a", 0, 0, 0], ["V", "1a", 0.05, 0, 0.2483], ["V", "1a", 0.2171, 0, 0.7218], ["V", "1b", 0.5427, 0.5, 0.2467], ["V", "1b", 0.7022, 0.5, 0.7215], ["S", "1a", 0.3449, 0, 0.1399], ["S", "1a", 0.4171, 0, 0.3525], ["S", "1a", 0.8411, 0, 0.6187], ["S", "1a", 0.9128, 0, 0.8268], ["S", "1b", 0.3392, 0.5, 0.6149], ["S", "1b", 0.4138, 0.5, 0.8296], ["S", "1b", 0.8416, 0.5, 0.1405], ["S", "1b", 0.9151, 0.5, 0.3516]]}}, "notes_on_the_results": {"notes": ["Through its 4 S, Ag shares a face with 1 V, and corners with 2 Ag (Ag–S–Ag 73°) and 9 V. Through its 6 S, each V shares a face with 0 to 1 Ag, edges with 6 V, and corners with 1 to 4 Ag.", "The strongest bonds, judged by their lengths, form layers, and the shortest contact between those is S–S at 3.46 Å.", "Another structure of this formula, one from Alexandria in space group C2/m, lies 9 meV per atom below the crystal. That structure has a formation energy of −0.981 eV per atom and 18.4 Å³ per atom, and is listed with 13 atoms in its primitive cell. On its own mesh of k-points, that structure's gap is zero in r²SCAN+rVV10 (a full calculation may find another magnetic order, and a gap that differs by about 1 eV)."]}, "run_times": {"relaxation_and_ground_state": ["The learned potential PET-OMat, first guess at the structure, which DFT may not use (13 atoms): 9 s on 4 vCPUs (Intel Xeon).", "r²SCAN+rVV10 single point (13 atoms, 48 k-points, spin-polarised): 28 s on 4 vCPUs (AMD EPYC).", "r²SCAN+rVV10 single point, 40 runs (light settings): from 9 s (13 atoms, 192 k-points) to 59 s (26 atoms, 108 k-points, spin-polarised) on 16 vCPUs (AMD EPYC), summing to 22 min.", "r²SCAN+rVV10 relaxation, 15 runs (spin-polarised): from 42 s (13 atoms, 378 k-points, 2 steps) to 3.6 min (26 atoms, 100 k-points, 7 steps) on 16 vCPUs (AMD EPYC), summing to 22 min.", "r²SCAN+rVV10 single point (26 atoms, 112 k-points, spin-polarised, light settings): 1.9 min on 16 vCPUs (AMD EPYC).", "r²SCAN+rVV10 single point with band energies (26 atoms, 216 k-points, bands at 159 k-points, spin-polarised): 2.8 min on 16 vCPUs (AMD EPYC).", "Together these used 13 vCPU-hours."]}}